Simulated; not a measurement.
{"material": "Pm-3m SrMg(100) on Pmmn Cu₃Sn(001)", "family": "joints between two conductors", "design": {"substrate": "Cu3Sn", "film": "SrMg", "fit": 1}, "method": "One abrupt interface between two stoichiometric slabs in vacuum, at 0 K, with the film strained to the substrate. Indices are on the axes of each space group's standard setting. Each crystal was relaxed beforehand in r²SCAN+rVV10 in VASP. The learned potential PET-MAD ranked its faces and endings, and with D3 chose the arrangement, and but for magnetic metals and some other magnets set the film's thinning and inner displacements and each slab's far face, which DFT holds as they are. r²SCAN+rVV10 in our DFT code (PAW, 480 eV, dipole correction) relaxed up to 6 Å on each side of the interface, and the same atoms of each slab alone, for up to three pairs of endings. The values are those of the pair with the highest work of separation less the cost of its two cuts, which is the potential's less what the bare slabs gain in DFT.", "check_against_measurements": {"summary": "The works were compared with published values for 30 pairs. The 6 pairs of solid elements, whose values rest on estimated surface energies, were 0.27 J/m² off (root mean square), but the 24 of a metal on a carbide, nitride or boride, mostly measured as liquid drops and then raised by 28% (the median by which the solid metals' calculated surface energies exceed their liquids' measured surface tensions), were 1.3 J/m² too high on average, and their differences hardly beat predicting none (1.15 against 1.26 J/m²). The work functions of 41 faces, nearly all of elements, were 0.31 eV off, and 0.11 eV too low on average. Works between other compounds, and the distance, are unchecked. About a fifth of the library was added after this comparison: most of its magnets, ordered alloys and semimetals, every crystal of over 24 atoms, and those with Pr, Nd or a noble gas.", "properties": {"work of separation": {"bar": "missed, with an error in a change of 1.18 J/m², against a bar of 0.45 and 1.44 for predicting no change", "least_change_taken_as_resolved": "1.45 J/m²"}, "contact potential": {"bar": "missed, with an error in a change of 0.41 eV, against a bar of 0.30 and 0.82 for predicting no change", "least_change_taken_as_resolved": "0.45 eV"}}}, "warnings": ["Nothing tests how far the two crystals would react in time, or whether this interface could be grown. Other faces, endings or oxygen contents can give very different values."], "caution": "Some of these results are doubtful; see the notes after them.", "substrate": {"formula": "Cu3Sn", "space_group": "Pmmn", "lattice_lengths_A": [4.282, 5.459, 4.757], "face": "(001)", "cells_in_the_ending": 1, "outer_planes_before_relaxing": "CuSn, Cu₂ at 0.9 Å, Cu₂ at 2.4 Å", "on_the_relaxed_bare_face": "each element's outermost atom lies at a depth of 0.0 Å for Sn and 0.5 Å for Cu", "bare_work_function_eV": 4.64}, "film": {"formula": "SrMg", "space_group": "Pm-3m", "lattice_lengths_A": [4.179, 4.179, 4.179], "face": "(100)", "cells_in_the_ending": 1, "outer_planes_before_relaxing": "Mg, Sr at 2.1 Å", "on_the_relaxed_bare_face": "each element's outermost atom lies at a depth of 0.0 Å for Mg and 1.9 Å for Sr", "note": "The lattice lengths are the unstrained crystal's, and the bare levels the strained film's.", "bare_work_function_eV": 3.42}, "fit": "4 cells of SrMg(100) on 3 of Cu₃Sn(001), with [010] along [100], in 70.1 Å² and 96 atoms; the film is strained by +2.5% and −2.0% in the plane and −0.5% along its normal", "values": {"work_of_separation_J_per_m2": 2.1, "shortest_distance_across_A": 2.56, "contact_potential_eV": -1.21}, "standard_errors": {}, "definitions": {"work_of_separation_J_per_m2": "The energy to part the interface into two relaxed slabs, with the film still strained.", "shortest_distance_across_A": "The shortest distance between an atom of the substrate and one of the film.", "contact_potential_eV": "The film's work function less the substrate's, on the bare faces that join."}, "search": ["the learned potential PET-MAD, with D3's dispersion, relaxed 32 placings of 2 pairs of endings, and has a work of separation of 2.17 J/m² for this one", "Cu₃Sn ends, before relaxing and in one cell of its face, in CuSn, Cu₂ at 0.9 Å, Cu₂ at 2.4 Å", "SrMg ends, before relaxing and in one cell of its face, in Mg, Sr at 2.1 Å"], "other_endings": ["in the same DFT with SrMg ending in Sr, Mg at 2.1 Å, which ranks 0.17 J/m² behind: contact potential −1.85 eV and work of separation 1.94 J/m², with a bare work function of 2.79 eV for SrMg and Sr–Cu nearest across (its joined cell's furthest atom, of Mg, moved 0.42 Å)"], "bonding": "shortest distance across 2.56 Å (Mg–Cu, the film's atom first); contacts within 1.17 times their covalent radii and 0.7 Å of both atoms' shortest: Mg–Cu 14.3 per nm² at 2.56–2.95 Å, Mg–Sn 11.4 per nm² at 2.92–3.16 Å, Sr–Sn 4.3 per nm² at 3.45–3.46 Å", "structure": {"cell_A": [[4.282, 0.0, 0.0], [0.0, 16.378, 0.0], [0.0, 0.0, 38.4]], "symbols": "Sn Cu Cu Cu Cu Cu Cu Sn Sn Cu Cu Cu Cu Cu Cu Sn Sn Cu Cu Cu Cu Cu Cu Sn Sn Cu Cu Cu Cu Cu Cu Sn Sn Cu Cu Cu Cu Cu Cu Sn Sn Cu Cu Cu Cu Cu Cu Sn Sn Cu Cu Cu Cu Cu Cu Sn Sn Cu Cu Cu Cu Cu Cu Sn Sn Cu Cu Cu Cu Cu Cu Sn Sr Mg Sr Mg Sr Mg Sr Mg Sr Mg Sr Mg Sr Mg Sr Mg Sr Mg Sr Mg Sr Mg Sr Mg", "substrate_atoms": 72, "positions_from_the_learned_potential_A": [[2.14, 0.0, 6.96], [2.14, 2.73, 7.37], [4.28, 4.07, 7.89], [0.0, 1.39, 7.89], [2.14, 4.15, 9.41], [2.14, 1.31, 9.41], [4.28, 0.0, 10.03], [0.0, 2.73, 10.27], [2.14, 0.0, 11.77], [2.14, 2.73, 11.95], [0.0, 4.08, 12.65], [0.0, 1.38, 12.65], [2.14, 4.11, 14.13], [2.14, 1.35, 14.13], [4.28, 16.37, 14.81], [0.0, 2.73, 14.93], [2.14, 16.34, 16.51], [2.14, 2.73, 16.51], [0.0, 4.03, 17.32], [0.0, 1.43, 17.32], [2.14, 4.02, 18.68], [2.14, 1.44, 18.69], [4.28, 0.05, 19.5], [4.28, 2.73, 19.86], [2.14, 5.46, 6.96], [2.14, 8.19, 7.37], [4.28, 9.53, 7.89], [0.0, 6.85, 7.89], [2.14, 9.61, 9.41], [2.14, 6.77, 9.41], [4.28, 5.46, 10.03], [0.0, 8.19, 10.27], [2.14, 5.46, 11.77], [2.14, 8.19, 11.95], [0.0, 9.54, 12.65], [0.0, 6.84, 12.65], [2.14, 9.57, 14.13], [2.14, 6.81, 14.13], [0.0, 5.47, 14.81], [0.0, 8.19, 15.01], [2.14, 5.49, 16.51], [2.14, 8.17, 16.72], [4.28, 9.53, 17.42], [4.28, 6.87, 17.41], [2.14, 9.61, 18.81], [2.14, 6.72, 18.98], [4.28, 5.4, 19.5], [4.28, 8.14, 19.82], [2.14, 10.92, 6.96], [2.14, 13.65, 7.37], [4.28, 14.99, 7.89], [0.0, 12.31, 7.89], [2.14, 15.07, 9.41], [2.14, 12.23, 9.41], [4.28, 10.92, 10.03], [0.0, 13.65, 10.27], [2.14, 10.92, 11.77], [2.14, 13.65, 11.95], [0.0, 15.0, 12.65], [0.0, 12.3, 12.65], [2.14, 15.03, 14.13], [2.14, 12.27, 14.13], [4.28, 10.92, 14.8], [0.0, 13.64, 15.01], [2.14, 10.92, 16.48], [2.14, 13.66, 16.73], [0.0, 14.96, 17.41], [4.28, 12.3, 17.42], [2.14, 15.12, 18.99], [2.14, 12.22, 18.8], [0.0, 10.92, 19.68], [0.0, 13.69, 19.81], [4.27, 2.72, 31.44], [2.13, 0.67, 29.37], [4.28, 2.72, 27.3], [2.14, 0.54, 25.11], [4.28, 2.72, 23.24], [2.13, 0.69, 21.13], [4.27, 15.0, 31.44], [2.13, 12.95, 29.37], [4.28, 15.0, 27.3], [2.14, 13.12, 25.18], [4.27, 14.96, 22.96], [2.14, 12.43, 21.37], [4.27, 10.91, 31.44], [2.13, 8.86, 29.37], [4.28, 10.91, 27.3], [2.14, 8.7, 25.18], [4.28, 10.91, 23.5], [2.14, 9.39, 21.38], [4.27, 6.81, 31.44], [2.13, 4.76, 29.37], [4.28, 6.81, 27.3], [2.14, 4.9, 25.11], [4.28, 6.86, 22.96], [2.13, 4.76, 21.13]], "relaxed_positions_A": [[2.14, 0.0, 6.96], [2.14, 2.73, 7.37], [4.28, 4.07, 7.89], [0.0, 1.39, 7.89], [2.14, 4.15, 9.41], [2.14, 1.31, 9.41], [4.28, 0.0, 10.03], [0.0, 2.73, 10.27], [2.14, 0.0, 11.77], [2.14, 2.73, 11.95], [0.0, 4.08, 12.65], [0.0, 1.38, 12.65], [2.14, 4.11, 14.13], [2.14, 1.35, 14.13], [4.28, 16.37, 14.78], [-0.0, 2.73, 14.98], [2.14, 16.35, 16.52], [2.14, 2.73, 16.55], [-0.0, 4.02, 17.37], [-0.0, 1.44, 17.37], [2.14, 4.02, 18.72], [2.14, 1.43, 18.72], [4.28, 0.06, 19.51], [4.28, 2.73, 19.94], [2.14, 5.46, 6.96], [2.14, 8.19, 7.37], [4.28, 9.53, 7.89], [0.0, 6.85, 7.89], [2.14, 9.61, 9.41], [2.14, 6.77, 9.41], [4.28, 5.46, 10.03], [0.0, 8.19, 10.27], [2.14, 5.46, 11.77], [2.14, 8.19, 11.95], [0.0, 9.54, 12.65], [0.0, 6.84, 12.65], [2.14, 9.57, 14.13], [2.14, 6.81, 14.13], [-0.0, 5.47, 14.78], [-0.0, 8.19, 15.05], [2.14, 5.49, 16.52], [2.14, 8.16, 16.78], [4.28, 9.51, 17.44], [4.28, 6.87, 17.46], [2.14, 9.61, 18.84], [2.14, 6.69, 19.04], [4.28, 5.39, 19.51], [4.28, 8.15, 19.87], [2.14, 10.92, 6.96], [2.14, 13.65, 7.37], [4.28, 14.99, 7.89], [0.0, 12.31, 7.89], [2.14, 15.07, 9.41], [2.14, 12.23, 9.41], [4.28, 10.92, 10.03], [0.0, 13.65, 10.27], [2.14, 10.92, 11.77], [2.14, 13.65, 11.95], [0.0, 15.0, 12.65], [0.0, 12.3, 12.65], [2.14, 15.03, 14.13], [2.14, 12.27, 14.13], [4.28, 10.92, 14.79], [-0.0, 13.65, 15.05], [2.14, 10.92, 16.49], [2.14, 13.68, 16.78], [-0.0, 14.97, 17.46], [4.28, 12.32, 17.44], [2.14, 15.14, 19.04], [2.14, 12.23, 18.84], [0.0, 10.92, 19.59], [-0.0, 13.69, 19.87], [4.27, 2.72, 31.52], [2.14, 0.67, 29.45], [4.28, 2.72, 27.38], [2.14, 0.54, 25.21], [4.28, 2.72, 23.4], [2.14, 0.77, 21.2], [4.27, 15.01, 31.52], [2.14, 12.96, 29.45], [4.28, 15.01, 27.38], [2.14, 13.11, 25.28], [4.28, 14.97, 23.06], [2.14, 12.45, 21.42], [4.27, 10.91, 31.52], [2.14, 8.86, 29.45], [4.28, 10.91, 27.38], [2.14, 8.71, 25.28], [4.28, 10.91, 23.6], [2.14, 9.37, 21.42], [4.27, 6.82, 31.52], [2.14, 4.77, 29.45], [4.28, 6.82, 27.38], [2.14, 4.91, 25.21], [4.28, 6.85, 23.06], [2.14, 4.68, 21.2]], "largest_force_eV_per_A": 0.02}, "notes_on_the_results": {"warnings": ["In the joined cell, through much of the slab of SrMg, some distances between neighbours have changed by about 0.3 Å beyond any strain, so it may no longer have the structure that is named."]}, "run_times": ["structure search with the learned potential PET-MAD and D3 (96 atoms): 164 s on 16 vCPUs (AMD EPYC).", "r²SCAN+rVV10 relaxation of a slab in our DFT code, 3 runs (72 to 96 atoms): 249 to 789 s each on 16 vCPUs (AMD EPYC, Intel Xeon).", "r²SCAN+rVV10 single point of a slab in our DFT code, 3 runs (72 to 96 atoms): 53 to 265 s each on 16 vCPUs (AMD EPYC).", "r²SCAN+rVV10 relaxation of a slab in our DFT code, 2 runs (24 atoms): 67 to 85 s each on 16 vCPUs (AMD EPYC, Intel Xeon).", "r²SCAN+rVV10 single point of a slab in our DFT code, 2 runs (24 atoms): 66 to 87 s each on 16 vCPUs (AMD EPYC, Intel Xeon)."]}